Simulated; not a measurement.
{"title": "Co-reactant's ligand exchange, on β-Si₃N₄(0001) with 6.0 NH₂ and 6.0 NH per nm²: first Zr(NMe₂)₄ binds at N–H and loses NMe₂ as HNMe₂; then NH₃ replaces the grafted group's NMe₂ with NH₂, releasing HNMe₂; and in this step NH₃ replaces the grafted group's NMe₂ with NH₂, releasing HNMe₂", "sort": "co-reactant's ligand exchange", "process": "Steps of this sort occur in a co-reactant's half-cycle of atomic layer deposition. These molecules and this surface are one of many combinations that were calculated for comparison, and need not be a working process.", "equation": "N–Zr(NH₂)(NMe₂)₂* + NH₃ → N–Zr(NH₂)₂(NMe₂)* + HNMe₂", "notation": "A star marks what is bound to the surface. The atoms before a grafted atom count the surface's hydrogens that its ligands have taken, and it may be bonded to more. NMe₂ is dimethylamido.", "surface": "β-Si₃N₄(0001) with 6.0 NH₂ and 6.0 NH per nm², carrying the product of N–H* + Zr(NMe₂)₄ → N–Zr(NMe₂)₃* + HNMe₂, and then of N–Zr(NMe₂)₃* + NH₃ → N–Zr(NH₂)(NMe₂)₂* + HNMe₂. Its Zr atom is bonded to one NH and one NH₂ of the face's own", "molecules": ["Zr(NMe₂)₄, tetrakis(dimethylamido)zirconium (TDMAZ)", "NH₃, ammonia", "HNMe₂, dimethylamine"], "series": [{"series": "on β-Si₃N₄(0001) with 6.0 NH₂ and 6.0 NH per nm²: first M(NMe₂)₄ binds at N–H and loses NMe₂ as HNMe₂; then NH₃ replaces the grafted group's NMe₂ with NH₂, releasing HNMe₂; and in this step NH₃ replaces the grafted group's NMe₂ with NH₂, releasing HNMe₂", "what_changes": "the central atom M", "here": "Zr"}, {"series": "on β-Si₃N₄(0001) with 6.0 NH₂ and 6.0 NH per nm²: first ZrL₄ binds at N–H and loses L as HL; then NH₃ replaces the grafted group's L with NH₂, releasing HL; and in this step NH₃ replaces the grafted group's L with NH₂, releasing HL", "what_changes": "the ligand L", "here": "NMe₂"}, {"series": "on β-Si₃N₄(0001) with 6.0 NH₂ and 6.0 NH per nm²: first a precursor of Zr binds at N–H and loses NMe₂ as HNMe₂; then NH₃ replaces the grafted group's NMe₂ with NH₂, releasing HNMe₂; and in this step NH₃ replaces the grafted group's NMe₂ with NH₂, releasing HNMe₂", "what_changes": "the rest of the precursor", "here": "Zr(NMe₂)₄"}, {"series": "on β-Si₃N₄(0001) with 6.0 NH₂ and 6.0 NH per nm²: NH₃ replaces one NMe₂ of grafted Zr(NMe₂)₄ after another", "what_changes": "the number of ligands already replaced", "here": 1}], "method": {"slab": "The slab was cut from the bulk crystal, with five atomic planes. Its lowest layers are held at the bulk's places, and their cut bonds are capped with H. Its top was annealed with the learned potential PET-MAD-S 1.6, and r²SCAN+rVV10 then chose among several forms. The cell has r²SCAN+rVV10's own lattice constants. The crystal's own narrow channels run straight through the slab, to its held back. For this record DFT relaxed all but the 60 held atoms of the slab's 180 (ZrSi₄₅C₄H₅₈N₇₂), in a periodic cell of 13.16 by 13.16 Å at 120° (1.50 nm²) that is 27.5 Å high. Any DFT that went into making the slab beforehand, as for its lattice constants, was done in our DFT code, another plane-wave PAW code.", "dft": "Plane-wave PAW DFT in VASP 6.6.1, with a cutoff of 500 eV, the Γ point alone, Gaussian smearing of 0.01 eV and a dipole correction. Each gas is one molecule in a box, at the same cutoff. The PAW datasets are VASP's C_GW_new, H_GW, N_GW_new, Si and Zr_sv_GW, whose projectors are applied in real space on slabs. Structures were converged on r²SCAN+rVV10's own forces, to 0.03 eV/Å unless a doubt says otherwise, by our optimiser, in which a learned potential only chooses the next point. Each energy is then a single point from a fresh start, with its total moment held at a whole number. Where a closed shell on a slab had orbitals that polarise easily, or a narrow gap, a start with opposed moments was tried too, and a triplet if that won, if the gap was narrow or, in r²SCAN+rVV10, if one atom had filled and empty levels close together. A molecule with a small gap was tried at other total moments. Other methods began from r²SCAN+rVV10's moments, and on a slab kept an open shell's total. The lowest state is given, and that search can miss a lower one. The values in HSE06-D3(BJ), rev-vdW-DF2 and RPBE are such single points on r²SCAN+rVV10's structures, and not those methods' own minima or saddles. RPBE has no dispersion term, so can put a state that dispersion binds, as it does a large adsorbed molecule, far too high. Short launches in RPBE start each run, seed its spins, and print the charges of r²SCAN+rVV10's orbitals, which they then hold still. Their energies and forces, of which VASP can warn, aren't used.", "search": "Paths were searched with the potential PET-MAD (PET-MAD-S 1.6, learned from r²SCAN without spin), with D3(BJ) added. From 7 choices of reacting atoms it relaxed 223 poses with the bonds half made, tried to climb from 32 of them to saddles, and drove the bonds from 20 other starts, and found 42 paths, repeats included. The choices were of these sorts: at the grafted Zr, with the molecule's hydrogen going straight to the NMe₂; at the grafted Zr, with the molecule's proton passed on by an NH₂ bonded to one Si; at the grafted Zr, with the molecule's proton passed on by an NH bonded to one Si and one Zr; at the grafted Zr, with the molecule's proton passed on by an NH bonded to two Si; at the grafted Zr, with the molecule's proton passed on by an NH₂ bonded to one Si and one Zr. A second learned potential made 160 further searches for saddles and relaxed 200 poses of the adsorbed gas. The path that is given began as the second potential's proposal. 8 of the lowest paths were then tried in DFT. The record gives one that runs downhill from the gas if there is one, and otherwise the lowest, preferring those without side reactions. Each saddle has a negative curvature in DFT, and was followed down on both sides. A lower path, or another reaction altogether, may exist. Any barrier between the gas and the path's start wasn't searched for in DFT.", "clusters": "A value “on a cluster” is the slab's in HSE06-D3(BJ), plus the named method's less HSE06-D3(BJ)'s on C2H20N6SiZr, which is cut from each structure around the reacting atoms, with H on its 6 cut bonds. A gas is its own cluster. Those runs are PySCF's, all-electron and scalar-relativistic (X2C), with density fitting and no counterpoise correction. The functionals are in x2c-TZVPPall with added diffuse functions, and the VV10 and rVV10 terms are evaluated on densities that were converged without them. CCSD(T) is on restricted Hartree–Fock orbitals in x2c-TZVPPall, with a frozen core, and without the empty natural orbitals that MP2 and HSE06 hardly fill. MP2 adds those orbitals and the step to x2c-QZVPPall with diffuse functions, without extrapolating. Whatever the cluster leaves out, such as most of a molecule's binding by dispersion, stays the hybrid's. As a test of the cut, the change from r²SCAN+rVV10 to HSE06-D3(BJ) in the barrier differs by 0.01 eV between cluster and slab, or 1% of that value. In six other cases, ωB97M-V's values on a cluster lay a mean 0.07 eV (6%) from its values on the whole slab in our DFT code, mostly binding more, and 0.19 eV (25%) for one adsorption.", "zero_point_terms": "They are harmonic, from the vibrations of 12 atoms at and around the reacting bonds, with all the others held. Each is for r²SCAN+rVV10's own states, and needn't suit a method whose value is between others. None is given for a value whose free molecule isn't wholly among those atoms. DFT's are from central differences of 0.03 Å, which soften the turning of an X–H, so that a free H₂'s or HF's reads up to about 200i cm⁻¹. "}, "known_errors": ["This sort of step missed our check against measurements. Against 4 measured apparent activation energies, of silanes with silica's OH and of water with Al–CH₃, with zero-point terms added, r²SCAN+rVV10 was off by 0.27 eV on average (31% of their mean size), and too low in 2. On the same structures the error was 0.26 eV (30%) in HSE06-D3(BJ), 0.28 eV (33%) in rev-vdW-DF2, 0.48 eV (56%) in RPBE. Of 5 differences over 0.3 eV between those cases, r²SCAN+rVV10 had the right sign in 3, and was off by 0.45 eV (55%) on average. One reference was measured in supercritical CO₂, and one is our slope through two measured rates. No barrier of a metal precursor, or on a nitride, was checked. As a rough test of energies, one molecule's ligand exchanges in r²SCAN+rVV10 released this share of a whole cycle's measured heat, which includes the film's condensation: 72% for Al₂O₃. These checks, and any counts of repeated searches, are from calculations in our DFT code, another code. On our DFT code's structures for 81 cases, VASP's barriers and energies differed from that code's by a mean 0.016 eV in r²SCAN+rVV10 (1.4% of their mean size), by 0.009 eV or less in HSE06-D3(BJ) and RPBE (under 1%), and by 0.031 eV in rev-vdW-DF2 (3%). In the 38 quickest of 64 cases that were repeated whole, r²SCAN+rVV10's values differed by a median 0.013 eV (1%). But three of those searches ended with another path or site, and had values up to fourfold, or 1.5 eV, apart.", "In 97 random steps of this kind, searched with one potential, a second search with twice the tries found a path more than 0.1 eV lower, or one with no barrier, in 16, where barriers averaged 0.9 eV. Three slower ones hadn't ended, and neither search can find a mechanism that wasn't among its routes.", "In our DFT code, a finer k-mesh moved barriers and reaction energies by under 0.01 eV on average (under 1%), and by 0.17 eV at most.", "Energies are electronic ones, extrapolated to no smearing, with no zero-point, thermal or entropy terms and no spin–orbit coupling. They hold for this slab and coverage, and the slab's size wasn't varied for this case."], "reacting_bonds": {"site_and_mechanism": "at the grafted Zr, with the molecule's hydrogen going straight to the NMe₂", "bonds_to_form": ["H182–N170", "Zr159–N181"], "bonds_to_break": ["N181–H182"], "bonds_free_to_break_or_stay": ["Zr159–N170"]}, "outcome": "One saddle was found on the path. The path's largest rise is from the path's start to the products apart.", "values": [{"quantity": "barrier", "definition": "The energy of the saddle less that of the path's start.", "eV": {"r²SCAN+rVV10": 0.84, "CCSD(T) on a cluster": 0.97, "HSE06-D3(BJ)": 0.86, "rev-vdW-DF2": 0.81, "RPBE": 0.8, "ωB97M-V on a cluster": 0.95}, "agreement": "The slab's 3 methods with dispersion span 0.05 eV, or 6% of r²SCAN+rVV10's value.", "zero_point_term_to_add_eV": {"r²SCAN+rVV10": -0.16}}, {"quantity": "saddle's energy from the gas", "definition": "The energy of the saddle less that of the reactants apart. It's negative where the saddle lies below the gas's level.", "eV": {"r²SCAN+rVV10": 0.26, "CCSD(T) on a cluster": 0.43, "HSE06-D3(BJ)": 0.27, "rev-vdW-DF2": 0.28, "RPBE": 0.54, "ωB97M-V on a cluster": 0.39}, "agreement": "The slab's 3 methods with dispersion agree on the sign, and span 0.02 eV, or 8% of r²SCAN+rVV10's value. RPBE, without dispersion, has the same sign as r²SCAN+rVV10.", "zero_point_term_to_add_eV": {"r²SCAN+rVV10": -0.05}}, {"quantity": "reverse barrier", "definition": "The energy of the saddle less that of the path's end.", "eV": {"r²SCAN+rVV10": 0.74, "CCSD(T) on a cluster": 0.85, "HSE06-D3(BJ)": 0.76, "rev-vdW-DF2": 0.67, "RPBE": 0.52, "ωB97M-V on a cluster": 0.88}, "agreement": "The slab's 3 methods with dispersion span 0.09 eV, or 12% of r²SCAN+rVV10's value.", "zero_point_term_to_add_eV": {"r²SCAN+rVV10": -0.14}}, {"quantity": "largest rise", "definition": "Each method's own largest rise from one state to a later one, between the reactants and the products, among the states that it calculated. In r²SCAN+rVV10 it's from the path's start to the products apart.", "eV": {"r²SCAN+rVV10": 1.01, "CCSD(T) on a cluster": 1.0, "HSE06-D3(BJ)": 0.92, "rev-vdW-DF2": 0.9, "RPBE": 0.8, "ωB97M-V on a cluster": 0.95}, "agreement": "The slab's 3 methods with dispersion span 0.11 eV, or 11% of r²SCAN+rVV10's value."}, {"quantity": "adsorption energy", "definition": "The energy of the path's start less that of the reactants apart. It's negative where the gas binds. The value includes a change of the surface's own, in which N133–Zr159 parted. Only places near the reacting sites were searched.", "eV": {"r²SCAN+rVV10": -0.58, "CCSD(T) on a cluster": -0.54, "HSE06-D3(BJ)": -0.59, "rev-vdW-DF2": -0.52, "RPBE": -0.26, "ωB97M-V on a cluster": -0.56}, "agreement": "The slab's 3 methods with dispersion agree on the sign, and span 0.07 eV, or 12% of r²SCAN+rVV10's value. RPBE, without dispersion, has the same sign as r²SCAN+rVV10.", "zero_point_term_to_add_eV": {"r²SCAN+rVV10": 0.11}}, {"quantity": "reaction energy", "definition": "The energy of the products apart less that of the reactants apart. It's negative where the step releases energy. The surface after was relaxed from this path's end, and may not be in its lowest form.", "eV": {"r²SCAN+rVV10": 0.42, "CCSD(T) on a cluster": 0.46, "HSE06-D3(BJ)": 0.33, "rev-vdW-DF2": 0.38, "RPBE": -0.24, "ωB97M-V on a cluster": 0.37}, "agreement": "The slab's 3 methods with dispersion agree on the sign, and span 0.09 eV, or 21% of r²SCAN+rVV10's value. RPBE, without dispersion, has the opposite sign to r²SCAN+rVV10."}, {"quantity": "reaction energy to the lowest product found", "definition": "The same equation's energy, to the lowest product of a separate search over sites and conformers, which a learned potential proposed and DFT relaxed. No path to that product was calculated. This case's series take this value. Its route or site, before it relaxed: at the grafted Zr, with the molecule's proton passed on by an NH₂ bonded to one Si and one Zr. In it N133 is bonded to H136, H182, Si85 and Zr159; Zr159 is bonded to N161, N181, N178, N151, N133 and N94; N181 is bonded to H183, H184 and Zr159; H182 is bonded to N133. It's the lower of the two in r²SCAN+rVV10, but in RPBE the product of the plain reaction energy lies lower.", "eV": {"r²SCAN+rVV10": 0.22, "HSE06-D3(BJ)": 0.2, "rev-vdW-DF2": 0.23, "RPBE": -0.1}, "agreement": "The slab's 3 methods with dispersion agree on the sign, and span 0.03 eV, or 14% of r²SCAN+rVV10's value. RPBE, without dispersion, has the opposite sign to r²SCAN+rVV10."}, {"quantity": "reaction energy before anything leaves", "definition": "The energy of the path's end less that of the reactants apart.", "eV": {"r²SCAN+rVV10": -0.48, "CCSD(T) on a cluster": -0.43, "HSE06-D3(BJ)": -0.48, "rev-vdW-DF2": -0.39, "RPBE": 0.02, "ωB97M-V on a cluster": -0.49}, "agreement": "The slab's 3 methods with dispersion agree on the sign, and span 0.09 eV, or 19% of r²SCAN+rVV10's value.", "zero_point_term_to_add_eV": {"r²SCAN+rVV10": 0.09}}, {"quantity": "desorption energy of what leaves", "definition": "The energy of the products apart less that of the path's end. It includes the surface's relaxation afterwards, and no barrier to it was searched for.", "eV": {"r²SCAN+rVV10": 0.9, "CCSD(T) on a cluster": 0.89, "HSE06-D3(BJ)": 0.81, "rev-vdW-DF2": 0.76, "RPBE": -0.26, "ωB97M-V on a cluster": 0.86}, "agreement": "The slab's 3 methods with dispersion agree on the sign, and span 0.14 eV, or 16% of r²SCAN+rVV10's value. RPBE, without dispersion, has the opposite sign to r²SCAN+rVV10."}], "rate_constants": {"about": "log₁₀ of rates in s⁻¹ over one saddle at one site, by harmonic transition-state theory. Each takes its method's energies, and r²SCAN+rVV10's quantum vibrations of the atoms that the zero-point terms cover, with those under 50 cm⁻¹ raised to that. The spread is that of the methods with dispersion. It isn't the whole error, since tunnelling, other paths, anharmonic motion and the other atoms' entropy are left out. None is given where a barrier is too low for the theory, or from a molecule that the method binds by under 3kT. They haven't been checked against measurements, and aren't rates of growth or etching.", "tables": [{"of": "From the gas over the saddle. It's for a free site and an ideal gas at 1 Torr, and holds while adsorbed molecules mostly desorb again. None is given where they would mostly fill the site. The products lie above this saddle, so the whole step can be far slower.", "rates": [{"celsius": 100, "log10_per_second": {"r²SCAN+rVV10": -0.5, "CCSD(T) on a cluster": -2.8, "HSE06-D3(BJ)": -0.7, "rev-vdW-DF2": -0.8, "RPBE": -4.4, "ωB97M-V on a cluster": -2.3}, "spread_in_decades": 2.3}, {"celsius": 200, "log10_per_second": {"r²SCAN+rVV10": 0.1, "CCSD(T) on a cluster": -1.7, "HSE06-D3(BJ)": -0.1, "rev-vdW-DF2": -0.1, "RPBE": -2.9, "ωB97M-V on a cluster": -1.3}, "spread_in_decades": 1.8}, {"celsius": 300, "log10_per_second": {"r²SCAN+rVV10": 0.5, "CCSD(T) on a cluster": -1.0, "HSE06-D3(BJ)": 0.4, "rev-vdW-DF2": 0.3, "RPBE": -2.0, "ωB97M-V on a cluster": -0.7}, "spread_in_decades": 1.5}, {"celsius": 400, "log10_per_second": {"r²SCAN+rVV10": 0.8, "CCSD(T) on a cluster": -0.4, "HSE06-D3(BJ)": 0.7, "rev-vdW-DF2": 0.7, "RPBE": -1.3, "ωB97M-V on a cluster": -0.2}, "spread_in_decades": 1.2}]}, {"of": "From the path's start over the saddle. The molecule can desorb instead, so this doesn't rank gases by how readily they react. The products lie above this saddle, so the whole step can be far slower.", "rates": [{"celsius": 100, "log10_per_second": {"r²SCAN+rVV10": 3.5, "CCSD(T) on a cluster": 1.8, "HSE06-D3(BJ)": 3.3, "rev-vdW-DF2": 4.0, "RPBE": 4.1, "ωB97M-V on a cluster": 2.1}, "spread_in_decades": 2.2}, {"celsius": 200, "log10_per_second": {"r²SCAN+rVV10": 5.6, "CCSD(T) on a cluster": 4.2, "HSE06-D3(BJ)": 5.4, "rev-vdW-DF2": 6.0, "RPBE": 6.0, "ωB97M-V on a cluster": 4.4}, "spread_in_decades": 1.8}, {"celsius": 300, "log10_per_second": {"r²SCAN+rVV10": 6.9, "CCSD(T) on a cluster": 5.8, "HSE06-D3(BJ)": 6.8, "rev-vdW-DF2": 7.2, "RPBE": 7.3, "ωB97M-V on a cluster": 6.0}, "spread_in_decades": 1.4}, {"celsius": 400, "log10_per_second": {"r²SCAN+rVV10": 7.9, "CCSD(T) on a cluster": 6.9, "HSE06-D3(BJ)": 7.7, "rev-vdW-DF2": 8.1, "RPBE": null, "ωB97M-V on a cluster": 7.1}, "spread_in_decades": 1.2}]}, {"of": "Backwards from the path's end over the saddle. The molecule can desorb instead, so this doesn't rank gases by how readily they react.", "rates": [{"celsius": 100, "log10_per_second": {"r²SCAN+rVV10": 4.7, "CCSD(T) on a cluster": 3.1, "HSE06-D3(BJ)": 4.4, "rev-vdW-DF2": 5.6, "RPBE": null, "ωB97M-V on a cluster": 2.7}, "spread_in_decades": 2.9}, {"celsius": 200, "log10_per_second": {"r²SCAN+rVV10": 6.4, "CCSD(T) on a cluster": 5.2, "HSE06-D3(BJ)": 6.2, "rev-vdW-DF2": 7.2, "RPBE": null, "ωB97M-V on a cluster": 4.9}, "spread_in_decades": 2.3}, {"celsius": 300, "log10_per_second": {"r²SCAN+rVV10": 7.6, "CCSD(T) on a cluster": 6.6, "HSE06-D3(BJ)": 7.4, "rev-vdW-DF2": 8.2, "RPBE": null, "ωB97M-V on a cluster": 6.3}, "spread_in_decades": 1.9}, {"celsius": 400, "log10_per_second": {"r²SCAN+rVV10": 8.4, "CCSD(T) on a cluster": 7.6, "HSE06-D3(BJ)": 8.3, "rev-vdW-DF2": 9.0, "RPBE": null, "ωB97M-V on a cluster": 7.3}, "spread_in_decades": 1.7}]}]}, "notes": ["HSE06-D3(BJ)'s exact exchange is on VASP's coarser grid (PRECFOCK = Fast). "], "states": {"about": "All of these are r²SCAN+rVV10's, unless a key names another method. An atom's number is its place in the cell, and a bonded neighbour is any atom within about 1.3 times the sum of the covalent radii, which at a saddle can be a mere contact. Energies count from the surface before the step, with any arriving gas far away. An imaginary wavenumber is from DFT's curvature along a direction that the optimiser's model gave, so its size is roughly a lower limit. Stiff vibrations are the harmonic ones above 1300 cm⁻¹, of the atoms around the reacting bonds alone. A slab's gap and edges are those of the whole thin slab at its k-points, surface states and underside included, so they aren't the material's own. Where a molecule has no bound empty level, its LUMO is a state of its box. The dipole is the whole cell's, and is positive where its positive end is on top. Bader's charges are from VASP's smooth valence density, in basins that critic2 found, and in tests lay up to 0.23 e from those of our DFT code (about 6% of Si's, and 10% of H's). ", "in_order": [{"state": "the surface before the step", "is": "a minimum", "lengths_Å": {"Zr159–N170": 2.06}, "bonded_neighbours_Å": {"Zr159": "N170 2.06, N161 2.06, N178 2.14, N151 2.15, N133 2.61", "N170": "C171 1.44, C169 1.45, Zr159 2.06"}, "bader_charges_e": {"Zr159": 2.42, "N170": -1.29}, "gap_eV": {"r²SCAN+rVV10": 3.56, "HSE06-D3(BJ)": 4.07}, "band_edges_from_the_vacuum_eV": {"r²SCAN+rVV10": {"highest_filled": -4.55, "lowest_empty": -1.0}, "HSE06-D3(BJ)": {"highest_filled": -5.15, "lowest_empty": -1.08}}, "dipole_e_Å": 0.29}, {"state": "the arriving gas", "is": "a molecule of NH₃", "lengths_Å": {"N181–H182": 1.01}, "stiff_vibrations_per_cm": [1663, 1665, 3449, 3570, 3574], "bonded_neighbours_Å": {"N181": "H183 1.01, H182 1.01, H184 1.01", "H182": "N181 1.01"}, "bader_charges_e": {"N181": -1.23, "H182": 0.41}, "homo_lumo_gap_eV": {"r²SCAN+rVV10": 6.21, "HSE06-D3(BJ)": 6.75}}, {"state": "the path's start", "is": "a minimum", "energy_eV": -0.58, "lengths_Å": {"H182–N170": 3.1, "Zr159–N181": 2.43, "N181–H182": 1.02, "Zr159–N170": 2.07}, "stiff_vibrations_per_cm": [1640, 1685, 3107, 3459, 3539], "bonded_neighbours_Å": {"Zr159": "N170 2.07, N151 2.10, N178 2.11, N161 2.12, N181 2.43", "N170": "C169 1.44, C171 1.44, Zr159 2.07", "N181": "H184 1.02, H182 1.02, H183 1.04, Zr159 2.43", "H182": "N181 1.02"}, "bader_charges_e": {"Zr159": 2.45, "N170": -1.3, "N181": -1.35, "H182": 0.45, "sum over the atoms from the gas": 0.02}, "gap_eV": {"r²SCAN+rVV10": 3.43, "HSE06-D3(BJ)": 3.93}, "dipole_e_Å": 0.52, "other_bonds_since_the_reactants": "N133–Zr159 parted"}, {"state": "the saddle", "is": "a saddle", "energy_eV": 0.26, "lengths_Å": {"H182–N170": 1.31, "Zr159–N181": 2.33, "N181–H182": 1.29, "Zr159–N170": 2.27}, "angles_deg": {"N181–H182–N170": 147, "Zr159–N170–H182": 75, "H182–N181–Zr159": 73, "N170–Zr159–N181": 66}, "imaginary_wavenumber_per_cm": 1163, "stiff_vibrations_per_cm": [1481, 1643, 1690, 3468, 3559], "bonded_neighbours_Å": {"Zr159": "N161 2.06, N151 2.07, N178 2.09, N170 2.27, N181 2.33, H182 2.31", "N170": "H182 1.31, C171 1.45, C169 1.45, Zr159 2.27", "N181": "H184 1.01, H183 1.01, H182 1.29, Zr159 2.33", "H182": "N181 1.29, N170 1.31, Zr159 2.31"}, "bader_charges_e": {"Zr159": 2.44, "N170": -1.28, "N181": -1.39, "H182": 0.49}, "gap_eV": {"r²SCAN+rVV10": 3.33, "HSE06-D3(BJ)": 3.96}, "dipole_e_Å": 0.77, "other_bonds_since_the_reactants": "N133–Zr159 parted"}, {"state": "the path's end", "is": "a minimum", "energy_eV": -0.48, "lengths_Å": {"H182–N170": 1.02, "Zr159–N181": 2.09, "N181–H182": 3.18, "Zr159–N170": 2.48}, "stiff_vibrations_per_cm": [1435, 1519, 3427, 3438, 3553], "bonded_neighbours_Å": {"Zr159": "N161 2.07, N151 2.08, N181 2.09, N178 2.12, N170 2.48", "N170": "H182 1.02, C169 1.46, C171 1.47, Zr159 2.48", "N181": "H183 1.01, H184 1.02, Zr159 2.09", "H182": "N170 1.02"}, "bader_charges_e": {"Zr159": 2.45, "N170": -1.21, "N181": -1.46, "H182": 0.43}, "gap_eV": {"r²SCAN+rVV10": 3.62, "HSE06-D3(BJ)": 4.07}, "dipole_e_Å": 0.7, "other_bonds_since_the_reactants": "N133–Zr159 parted"}, {"state": "the surface after the step", "is": "a minimum", "lengths_Å": {"Zr159–N181": 2.07}, "stiff_vibrations_per_cm": [1519, 3466, 3574], "bonded_neighbours_Å": {"Zr159": "N161 2.04, N151 2.06, N178 2.07, N181 2.07", "N181": "H183 1.01, H184 1.02, Zr159 2.07"}, "bader_charges_e": {"Zr159": 2.41, "N181": -1.47}, "gap_eV": {"r²SCAN+rVV10": 3.59, "HSE06-D3(BJ)": 4.08}, "band_edges_from_the_vacuum_eV": {"r²SCAN+rVV10": {"highest_filled": -4.35, "lowest_empty": -0.76}, "HSE06-D3(BJ)": {"highest_filled": -4.95, "lowest_empty": -0.87}}, "dipole_e_Å": 0.67, "other_bonds_since_the_reactants": "N133–Zr159 parted"}, {"state": "the leaving gas", "is": "a molecule of C₂H₇N", "lengths_Å": {"H182–N170": 1.01}, "stiff_vibrations_per_cm": [1473, 3488], "bonded_neighbours_Å": {"N170": "H182 1.01, C169 1.45, C171 1.45", "H182": "N170 1.01"}, "bader_charges_e": {"N170": -1.14, "H182": 0.39}, "homo_lumo_gap_eV": {"r²SCAN+rVV10": 5.13, "HSE06-D3(BJ)": 5.61}}]}, "structures": {"about": "Positions in Å of the reacting groups and the atoms that hold them, with the vacuum along +z. The slab is periodic in its plane, so two bonded atoms may be printed a cell apart. The minima and saddles are r²SCAN+rVV10's.", "the path's start": "N151 0.19 5.20 14.46; Zr159 0.71 5.08 16.49; N161 1.59 6.92 17.04; C169 -1.01 5.56 19.07; N170 -0.99 5.33 17.65; C171 -2.30 5.11 17.10; H172 0.00 5.74 19.45; H173 -1.63 6.43 19.34; H174 -1.42 4.69 19.62; H175 -2.26 4.95 16.01; H176 -2.80 4.22 17.54; H177 -2.98 5.97 17.28; N178 2.48 4.09 17.09; N181 0.01 2.75 16.39; H182 -0.95 2.68 16.04; H183 0.61 2.18 15.77; H184 0.02 2.33 17.32", "the saddle": "N151 0.21 5.18 14.49; Zr159 0.67 4.91 16.49; N161 0.88 6.77 17.37; C169 -1.31 4.88 19.02; N170 -1.25 4.48 17.63; C171 -2.49 4.69 16.92; H172 -0.37 4.65 19.53; H173 -1.49 5.97 19.13; H174 -2.12 4.36 19.56; H175 -2.43 4.29 15.90; H176 -3.34 4.19 17.42; H177 -2.75 5.76 16.84; N178 2.61 4.41 17.05; N181 0.28 2.65 16.89; H182 -0.70 3.30 17.41; H183 0.01 2.02 16.14; H184 0.83 2.10 17.55", "the path's end": "N151 0.24 5.25 14.49; Zr159 1.00 4.96 16.41; N161 -0.09 5.82 17.94; C169 -0.56 2.29 17.75; N170 -0.68 3.15 16.57; C171 -2.04 3.70 16.45; H172 0.40 1.79 17.74; H173 -0.63 2.91 18.65; H174 -1.36 1.53 17.79; H175 -2.13 4.26 15.52; H176 -2.80 2.91 16.46; H177 -2.21 4.38 17.30; N178 2.61 6.34 16.30; N181 2.36 3.44 16.85; H182 -0.50 2.58 15.74; H183 2.45 2.88 17.69; H184 3.28 3.50 16.41"}, "run_times": ["search for the lowest product with the learned potential PET-MAD and D3(BJ), 3 runs (184 to 196 atoms): 442 to 1,387 s each on 16 vCPUs (AMD EPYC, Intel Xeon).", "first guesses at the step's saddles with the learned potential PET-MAD and D3(BJ), 3 runs (184 to 196 atoms): 799 to 1,147 s each on 16 vCPUs (AMD EPYC, Intel Xeon).", "relaxations with a learned potential, and not DFT, 4 runs (174 to 186 atoms): 44 to 77 s each on one shared H100.", "checks of the proposed structures with the learned potential PET-MAD and D3(BJ), 4 runs (184 to 196 atoms): 85 to 613 s each on 8 vCPUs (AMD EPYC, Intel Xeon).", "search for the step's paths with the learned potential PET-MAD and D3(BJ) (184 atoms): 10,727 s on 16 vCPUs (AMD EPYC).", "searches for saddles and their ends with a learned potential, and not DFT, 3 runs (184 atoms): 39 to 418 s each on one shared H100.", "single points of a molecule or a capped cluster in HSE06-D3(BJ), ωB97M-V, r²SCAN+rVV10, in a triple-zeta basis, in PySCF, 4 runs (4 to 26 atoms): 7 to 339 s each on 8 vCPUs (Intel Xeon).", "CCSD(T) of a molecule or a capped cluster in a triple-zeta basis, with MP2 in a quadruple-zeta one, in PySCF, 2 runs (20 to 26 atoms): 573 to 2,000 s each on 16 vCPUs (AMD EPYC).", "CCSD(T) of a molecule or a capped cluster in a triple-zeta basis, with MP2 in a quadruple-zeta one, in PySCF, 2 runs (4 to 10 atoms): 7 to 24 s each on 8 vCPUs (Intel Xeon).", "single points of a molecule or a capped cluster in HSE06-D3(BJ), ωB97M-V, r²SCAN+rVV10, in a triple-zeta basis, in PySCF, 3 runs (30 atoms): 226 to 282 s each on 16 vCPUs (AMD EPYC, Intel Xeon).", "CCSD(T) of a molecule or a capped cluster in a triple-zeta basis, with MP2 in a quadruple-zeta one, in PySCF, in which at least one calculation stopped for want of memory, 3 runs (30 atoms): 98 to 154 s each on 16 vCPUs (AMD EPYC, Intel Xeon).", "CCSD(T) of a molecule or a capped cluster in a triple-zeta basis, with MP2 in a quadruple-zeta one, in PySCF, 3 runs (30 atoms): 2,349 to 2,808 s each on 32 vCPUs (AMD EPYC)."]}